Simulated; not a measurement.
{"formula": "C5H3N3O2", "space_group": "P2_1/c", "property": "refractive index and optical absorption", "method": {"name": "r²SCAN+rVV10 by independent particles, moved to HSE06's gap, without excitons, local fields, phonons or spin–orbit coupling", "program": "dft", "known_error": "In our tests on three crystals of molecules or rare-gas atoms the refractive index was 6 to 9% too high, partly because their relaxed cells are denser than the measured ones."}, "notes": ["Local fields, which are strong in a molecule or a molecular ion, would lower the index most along its bonds, and can halve the birefringence, though they hardly changed a carbonate's.", "The onsets rest on HSE06's gap, which is too narrow in such crystals, and leave out excitons, which lower a real edge and so take back much of that error, or reverse it. In our two tests, that gap lay 0.3 and 0.4 eV above the measured edge of absorption.", "Coordinates of k are in the reciprocal axes of the conventional cell.", "The remaining notes are on the crystal's structure and ground state.", "In a crystal of molecules, the gap in r²SCAN+rVV10 was typically 35 to 45% narrower than by G₀W₀ in our tests."], "structure": {"cell": {"a": 8.902, "b": 6.569, "c": 11.853, "beta": 131.56}, "sites": [["C", "4e", 0.1406, 0.0404, 0.2449], ["C", "4e", 0.2104, 0.5328, 0.6749], ["C", "4e", 0.2101, 0.7358, 0.6485], ["C", "4e", 0.2791, 0.1136, 0.126], ["C", "4e", 0.3557, 0.6744, 0.5395], ["H", "4e", 0.1554, 0.6497, 0.1793], ["H", "4e", 0.2774, 0.5446, 0.0663], ["H", "4e", 0.4082, 0.1239, 0.031], ["O", "4e", 0.2803, 0.2011, 0.6413], ["O", "4e", 0.4275, 0.741, 0.488], ["N", "4e", 0.081, 0.1059, 0.2994], ["N", "4e", 0.2757, 0.6984, 0.0806], ["N", "4e", 0.3473, 0.0288, 0.0608]], "relaxed_in": "r²SCAN+rVV10", "starting_structure": "a measured one from the Crystallography Open Database"}, "values": {"refractive_index_at_long_wavelengths": 1.81, "electronic_permittivity": 3.27, "refractive_index_at_589_nm": 1.86, "refractive_index_at_589_nm_by_polarisation": {"at 63° from a": 1.48, "along b": 1.98, "at 21° from c": 2.08}, "birefringence_at_long_wavelengths": 0.544, "birefringence_at_589_nm": 0.602, "abbe_number": 20, "onset_of_direct_absorption_at_1_per_μm_eV": 4.11, "onset_above_band_gap_eV": 0.0, "onset_of_direct_absorption_at_10_per_μm_eV": 4.48, "direct_absorption_at_589_nm_per_μm": 0, "efficiency_of_an_ideal_solar_cell_0.5_μm_thick_by_direct_absorption_percent": 0.0}, "ground_state": {"method": "r²SCAN+rVV10", "program": "dft", "energy_above_hull_meV_per_atom": 173, "magnetic_order": "none"}, "notes_on_the_results": {"notes": ["Every transition is moved up by 0.83 eV, which makes the least direct gap 4.11 eV, as in HSE06. That is also its band gap.", "The transition across r²SCAN+rVV10's least direct gap, at the zone-boundary point k = (0.5, 0, 0), is weak: its Kane energy 2|p|²/m is 0.93 eV, as a mean over polarisations. The first transition at that point whose mean Kane energy is 1 eV or more lies 1.15 eV higher.", "Some polarisation reaches 1 per μm at 4.11 eV, and at 4.51 eV all of them do, a spread of 0.41 eV. The first polarisation lies along b and the last at 65° from a, 90° apart.", "Up to 11 eV, the mean ε₂, smoothed by 0.1 eV, has 7 peaks, of which the lowest in energy and the most prominent are 4.7 at 4.9 eV, 4.8 at 5.8 eV, 2.7 at 6.7 eV and 4.3 at 9.1 eV."]}, "run_times": {"this_property": ["HSE06 single point with band energies (52 atoms, 12 k-points, bands at 6 k-points): 28 s on 16 vCPUs (AMD EPYC).", "r²SCAN+rVV10 single point with independent-particle optics (52 atoms, 48 k-points, 24-point k-mesh for the optics, 226 bands, k·p interpolation between the k-points): 40 s on 16 vCPUs (AMD EPYC).", "r²SCAN+rVV10 single point with independent-particle optics (52 atoms, 48 k-points, 1 k-point for the optics, 73 empty bands): 40 s on 16 vCPUs (AMD EPYC).", "Together these used 29 vCPU-minutes."]}}